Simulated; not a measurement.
{"material": "amorphous Ta₅₇La₄₃ oxide", "nominal_atomic_percent": {"La": 14.01, "O": 67.43, "Ta": 18.57}, "how_its_cells_were_made": "The learned potential PET-MAD-S 1.6 cooled 6 melts of about 98 atoms (starting temperature 4300 to 4500 K) at 95 to 99 K/ps, with its pressure corrected to DFT's, to 45% of their starting temperature, and then to 300 K in a few ps. VASP, in r²SCAN+rVV10 without spin, then relaxed each glass's atoms and volume at 0 K. Springs kept the hot anions from pairing. So fast a quench leaves more disorder than a real glass has, and the composition may really crystallise or unmix.", "cell": "Number 3 of 6. One cell's values scatter about the glass's.", "atoms_in_the_cell": {"La": 13, "O": 67, "Ta": 19}, "structure": {"method": "A learned potential's quench, last relaxed in r²SCAN+rVV10 by our DFT code.", "cubic_cell_side_angstrom": 11.302, "positions_angstrom": {"La": [[5.86, 8.53, 10.03], [3.7, 2.63, 4.51], [6.23, 10.41, 2.83], [5.39, 6.05, 2.11], [0.76, 10.26, 2.95], [1.18, 5.8, 2.53], [7.33, 4.23, 10.21], [8.9, 1.73, 6.52], [2.82, 8.12, 7.59], [7.01, 7.47, 5.27], [1.83, 2.62, 0.19], [10.72, 10.12, 8.12], [3.86, 0.4, 8.61]], "O": [[10.71, 4.19, 3.0], [10.26, 6.43, 1.8], [3.62, 9.64, 10.2], [3.55, 6.35, 9.06], [1.66, 10.01, 0.8], [3.1, 4.11, 10.03], [5.49, 4.0, 3.32], [9.0, 8.58, 4.38], [5.02, 1.35, 2.99], [3.42, 5.02, 1.31], [10.1, 1.19, 8.63], [10.82, 3.51, 7.05], [10.5, 8.93, 1.23], [9.28, 5.36, 8.98], [10.9, 7.03, 10.66], [7.31, 5.24, 1.08], [4.49, 3.87, 6.43], [11.21, 1.63, 1.94], [5.02, 9.72, 8.06], [10.08, 1.83, 4.28], [0.0, 8.0, 3.51], [2.45, 9.59, 4.91], [3.06, 6.95, 3.39], [9.29, 7.14, 6.41], [8.79, 0.68, 0.69], [4.45, 7.83, 5.74], [7.08, 5.63, 6.76], [6.25, 9.99, 5.25], [7.52, 1.0, 3.17], [3.67, 9.88, 2.61], [2.06, 3.38, 7.69], [1.12, 5.05, 0.13], [8.05, 8.97, 1.6], [10.65, 10.21, 10.51], [3.54, 0.86, 0.12], [2.12, 10.39, 7.56], [7.82, 9.91, 10.27], [5.36, 4.09, 8.7], [2.61, 5.69, 6.75], [8.4, 3.13, 2.41], [1.37, 3.65, 5.06], [8.49, 10.75, 7.03], [1.19, 8.78, 9.34], [5.49, 10.0, 0.68], [1.52, 0.96, 4.13], [7.08, 6.57, 9.56], [0.42, 0.98, 6.7], [0.57, 8.03, 6.95], [8.2, 6.43, 3.14], [3.32, 0.95, 6.17], [9.6, 4.48, 0.17], [9.47, 8.25, 8.89], [0.21, 6.06, 5.26], [0.59, 5.56, 8.44], [7.11, 8.37, 7.51], [1.68, 1.25, 9.35], [7.04, 2.89, 5.47], [0.08, 3.3, 9.9], [6.18, 2.75, 0.69], [6.03, 0.76, 7.46], [9.73, 10.72, 2.86], [11.24, 9.93, 5.44], [2.01, 7.39, 0.45], [4.71, 6.84, 0.05], [5.6, 8.09, 3.35], [1.98, 3.21, 2.58], [7.72, 3.14, 8.07]], "Ta": [[1.77, 11.23, 5.89], [8.42, 6.97, 8.22], [0.63, 8.61, 11.04], [9.0, 4.93, 1.91], [0.45, 2.69, 3.63], [3.61, 10.39, 0.59], [6.44, 3.89, 6.91], [9.38, 7.98, 2.63], [10.92, 5.24, 10.07], [3.06, 5.9, 11.01], [6.62, 10.34, 7.03], [9.05, 10.18, 0.25], [6.39, 2.58, 2.47], [3.82, 8.45, 4.1], [10.79, 7.97, 5.46], [0.36, 2.17, 8.38], [3.54, 4.56, 8.14], [9.36, 1.19, 2.54], [0.84, 4.86, 6.6]]}}, "density": {"method": "The volume that VASP's r²SCAN+rVV10 gave after the learned potential's quench.", "known_error": "It was 4% from the measured density (root mean square) in 45 oxide glasses and dense films.", "g_per_cm3": 7.26}, "thermal_conductivity": {"method": "Calculated by the harmonic theory of Allen and Feldman, in r²SCAN+rVV10 without spin, by our plane-wave PAW DFT code. That relaxed the cell's atoms again at its volume, to 0.003 eV/Å, and found its force constants by perturbation theory, at 500 eV and Γ. They were interpolated to 4×4×4 wavevectors, with the long-ranged forces of the Born charges. A mode's diffusivity sums its couplings to the others by the heat flux, and we gave that sum's delta function a Gaussian's standard deviation of 1 meV, which is four spacings of the lower half of the modes. The modes have Bose–Einstein statistics, and the structure is frozen at every temperature. Anharmonicity, the long free paths of sound waves, any electrons' heat and a film's interfaces are left out.", "known_error": "It usually reads low, and it failed its check on films. For about 55 bulk oxide glasses at room temperature, it gave a median 0.8 of the measured value, and 0.65 to 1.1 for eight in ten. About a quarter of those were measured as diffusivities, which we multiplied by our own heat capacities. For 19 oxide and nitride films the median was 0.8 too, but that range was 0.5 to 1.6, and it predicted the changes between one laboratory's films no better than assuming none. In–Zn and In–Ga–Zn oxides read 0.45 to 0.75, and no oxide of Hf or Zr could be checked. Other temperatures are nearly unchecked, and the cold values can be much lower still, as Si₃N₄'s was at 100 K.", "cautions": ["Some of these results are doubtful; see the notes after them."], "at_300_k_w_per_m_k": 0.653, "along_x_y_and_z_at_300_k_w_per_m_k": [0.636, 0.662, 0.662], "by_temperature_w_per_m_k": {"100 K": 0.35, "150 K": 0.465, "200 K": 0.549, "250 K": 0.609, "300 K": 0.653, "400 K": 0.708, "500 K": 0.738, "600 K": 0.757}, "notes_on_the_results": {"cautions": ["In this cell, some interpolated modes away from Γ are imaginary, and are left out."]}}, "dielectric_response": {"method": "Perturbation theory in r²SCAN+rVV10 by our DFT code, on a shifted 2×2×2 mesh, with the ions' part from the harmonic modes at Γ. One soft mode can dominate that part in a cell.", "known_error": "These weren't themselves checked against measurements. In 356 oxide cells both constants were a median 2% above those of a method in VASP, whose static constant erred by about 25% against measured oxides. That one was 1.6 to 1.8 times too high for five of nine films with much La or Zr, and only 0.4 to 0.6 of the four highest measured constants, those of Nb₂O₅, SrTa₂O₆, LaLuO₃ and a bismuth borate.", "electronic_dielectric_constant": 4.17, "static_dielectric_constant": 20.9, "mean_born_charges_e": {"La": 4.35, "O": -2.44, "Ta": 5.64}}, "run_times": ["r²SCAN+rVV10 relaxation, perturbation theory with a field and Allen–Feldman sums in our DFT code (99 atoms): 720 s on 16 vCPUs (AMD EPYC)."]}